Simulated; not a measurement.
{"title": "PH₃(g) → PH₂* + H*, at the two atoms of one dimer (bare Si and bare Si) on Si(001)-2×1, with one P atom in the nearest like top site that isn't bonded to the site", "sort": "dissociative adsorption", "process": "epitaxy on Si from the vapour, or its doping, pretreatment or contamination", "equation": "PH₃(g) → PH₂* + H*", "surface": "Si(001)-2×1, with one P atom in the nearest like top site that isn't bonded to the site: rows of dimers, eight to a cell. It is clean. The site is the two atoms of one dimer (Si and Si), which are bare. In the equation, * marks a group on the surface.", "molecules": ["phosphine"], "series": [{"series": "dissociative adsorption, as a guest atom changes (reaction: PH₃(g) → PH₂* + H*; crystal: Si; face: (001)-2×1; cover of the other sites: none; at the two atoms of one dimer (bare Si and bare Si))", "what_changes": "a guest atom", "here": "with one P atom in the nearest like top site that isn't bonded to the site"}, {"series": "dissociative adsorption, as the reaction changes (crystal: Si; face: (001)-2×1; cover of the other sites: none; a guest atom: with one P atom in the nearest like top site that isn't bonded to the site; at the two atoms of one dimer (bare Si and bare Si))", "what_changes": "the reaction", "here": "PH₃(g) → PH₂* + H*"}], "method": {"slab": "The slab has 7 atomic layers, and was built at the bulk's r²SCAN+rVV10 lattice constants. Its lowest two layers are held, as is the underside's ending of H. The top's reconstruction and cover were chosen, and weren't tested against others. For this record DFT relaxed all but the 64 held atoms of the slab's 144 (Si₁₁₁PH₃₂), in a periodic cell of 15.37 by 15.37 Å at 90° (2.36 nm²) that is 25 Å high.", "dft": "Plane-wave PAW DFT in our DFT code, with a cutoff of 510 eV (around which the plane waves fade out), the single k-point (0.25, 0.25), Gaussian smearing of 0.02 eV and a dipole correction. Each gas is one molecule in a box, at the same cutoff. Structures were converged on r²SCAN+rVV10's own forces, to 0.03 eV/Å unless a doubt says otherwise, by our optimiser, in which a learned potential only chooses the next point. Each energy is then a single point with a search for lower electronic states, magnetic ones included. The values in HSE06-D3(BJ), rev-vdW-DF2 and RPBE are such single points on r²SCAN+rVV10's structures, and not those methods' own minima or saddles. RPBE has no dispersion term, so can put a state that dispersion binds, as it does a large adsorbed molecule, far too high.", "search": "Paths were searched with the potential PET-MAD (PET-MAD-S 1.6, learned from r²SCAN without spin), with D3(BJ) added. From 2 choices of reacting atoms it relaxed 211 poses with the bonds half made, tried to climb from 23 of them to saddles, and drove the bonds from 20 other starts, and found 38 paths, repeats included. Some of those tries were on this slab with its other bare atoms of group IV capped by H, since the potential can let them catch the fragments. A saddle from there was only a first guess on the bare slab. 3 of the lowest paths were then tried in DFT. The record gives one that runs downhill from the gas if there is one, and otherwise the lowest, preferring those without side reactions. Each saddle has a negative curvature in DFT, and was followed down on both sides. A lower path, or another reaction altogether, may exist. Any barrier between the gas and the path's start wasn't searched for in DFT.", "zero_point_terms": "They are harmonic, from the vibrations of 10 atoms at and around the reacting bonds, with all the others held. Each is for r²SCAN+rVV10's own states, and needn't suit a method whose value is between others. ", "warnings": "The optimiser's points go through the program's interface for dynamics, which can warn of a trajectory's energy whenever the search jumps to an unrelated structure. A real change of electronic state at a given structure shows against its single point, and is then listed as a doubt."}, "known_errors": ["This sort of step missed our check against measurements. Against 3 measured activation energies of hydrides' and HCl's sticking on Si(001) and Ge(001), with zero-point terms added and the lowest of our mechanisms for each, r²SCAN+rVV10 was off by 0.33 eV on average (98% of their mean size), and too low in each. On the same structures the error was 0.26 eV (77%) in HSE06-D3(BJ), 0.21 eV (62%) in rev-vdW-DF2, 0.19 eV (57%) in RPBE. An apparent activation energy of sticking is only a rough measure of the saddle's energy from the gas.", "In 94 random steps of this kind, a second search with two to four times the tries found a path more than 0.1 eV lower, or one with no barrier, in 6, where barriers averaged 1.0 eV. Six slower ones hadn't ended, and neither search can find a mechanism that wasn't among its routes.", "On our structures, mostly of non-metals, VASP's single points repeated 133 of r²SCAN+rVV10's barriers to 0.008 eV on average (1% of their mean size), and 159 reaction energies to 0.012 eV (1%). A finer k-mesh moved such values by under 0.01 eV on average (under 1%), and by 0.17 eV at most.", "Energies are electronic ones, extrapolated to no smearing, with no zero-point, thermal or entropy terms and no spin–orbit coupling. They hold for this slab and coverage, and the slab's size wasn't varied for this case."], "doubts": ["Some of these results are doubtful; see the notes after them."], "reacting_bonds": {"site_and_mechanism": "PH₂ goes to a surface Si atom and H to the other", "bonds_to_form": ["P145–Si12", "H146–Si11"], "bonds_to_break": ["P145–H146"]}, "outcome": "One saddle was found on the path.", "values": [{"quantity": "barrier", "definition": "The energy of the saddle less that of the adsorbed complex. The path itself starts 0.11 eV above the latter, and no barrier between those two was calculated.", "eV": {"r²SCAN+rVV10": 0.76, "HSE06-D3(BJ)": 0.82, "rev-vdW-DF2": 0.73, "RPBE": 0.69}, "agreement": "The slab's 3 methods with dispersion span 0.09 eV, or 12% of r²SCAN+rVV10's value.", "zero_point_term_to_add_eV": {"r²SCAN+rVV10": -0.09}}, {"quantity": "saddle's energy from the gas", "definition": "The energy of the saddle less that of the reactants apart. It's negative where the saddle lies below the gas's level.", "eV": {"r²SCAN+rVV10": -0.55, "HSE06-D3(BJ)": -0.61, "rev-vdW-DF2": -0.42, "RPBE": -0.04}, "agreement": "The slab's 3 methods with dispersion agree on the sign, and span 0.19 eV, or 35% of r²SCAN+rVV10's value. RPBE, without dispersion, has the same sign as r²SCAN+rVV10.", "zero_point_term_to_add_eV": {"r²SCAN+rVV10": 0.0}}, {"quantity": "reverse barrier", "definition": "The energy of the saddle less that of the path's end.", "eV": {"r²SCAN+rVV10": 1.88, "HSE06-D3(BJ)": 1.87, "rev-vdW-DF2": 1.77, "RPBE": 1.78}, "agreement": "The slab's 3 methods with dispersion span 0.11 eV, or 6% of r²SCAN+rVV10's value.", "zero_point_term_to_add_eV": {"r²SCAN+rVV10": -0.06}}, {"quantity": "adsorption energy", "definition": "The energy of the adsorbed complex less that of the reactants apart. It's negative where the gas binds, before it reacts. Only places near the reacting sites were searched.", "eV": {"r²SCAN+rVV10": -1.31, "HSE06-D3(BJ)": -1.44, "rev-vdW-DF2": -1.15, "RPBE": -0.73}, "agreement": "The slab's 3 methods with dispersion agree on the sign, and span 0.29 eV, or 22% of r²SCAN+rVV10's value. RPBE, without dispersion, has the same sign as r²SCAN+rVV10.", "zero_point_term_to_add_eV": {"r²SCAN+rVV10": 0.09}}, {"quantity": "reaction energy", "definition": "The energy of the path's end less that of the reactants apart. It's negative where the step releases energy. The product is the minimum in which this path ends, and may not be the lowest.", "eV": {"r²SCAN+rVV10": -2.43, "HSE06-D3(BJ)": -2.48, "rev-vdW-DF2": -2.19, "RPBE": -1.82}, "agreement": "The slab's 3 methods with dispersion agree on the sign, and span 0.29 eV, or 12% of r²SCAN+rVV10's value. RPBE, without dispersion, has the same sign as r²SCAN+rVV10.", "zero_point_term_to_add_eV": {"r²SCAN+rVV10": 0.06}}], "rate_constants": {"about": "log₁₀ of rates in s⁻¹ over one saddle at one site, by harmonic transition-state theory. Each takes its method's energies, and r²SCAN+rVV10's quantum vibrations of the atoms that the zero-point terms cover, with those under 50 cm⁻¹ raised to that. The spread is that of the methods with dispersion. It isn't the whole error, since tunnelling, other paths, anharmonic motion and the other atoms' entropy are left out. None is given where a barrier is too low for the theory, or from a molecule that the method binds by under 3kT. They haven't been checked against measurements, and aren't rates of growth or etching.", "tables": [{"of": "From the gas over the saddle. It's for a free site and an ideal gas at 1 Torr, and holds while adsorbed molecules mostly desorb again. None is given where they would mostly fill the site.", "rates": [{"celsius": 600, "log10_per_second": {"r²SCAN+rVV10": null, "HSE06-D3(BJ)": null, "rev-vdW-DF2": 4.5, "RPBE": 2.3}}, {"celsius": 800, "log10_per_second": {"r²SCAN+rVV10": null, "HSE06-D3(BJ)": null, "rev-vdW-DF2": 4.2, "RPBE": 2.4}}, {"celsius": 1000, "log10_per_second": {"r²SCAN+rVV10": 4.5, "HSE06-D3(BJ)": 4.7, "rev-vdW-DF2": 4.0, "RPBE": 2.4}, "spread_in_decades": 0.7}]}, {"of": "From the adsorbed complex over the saddle. The molecule can desorb instead, so this doesn't rank gases by how readily they react. ", "rates": [{"celsius": 400, "log10_per_second": {"r²SCAN+rVV10": 7.3, "HSE06-D3(BJ)": 6.9, "rev-vdW-DF2": 7.6, "RPBE": 7.9}, "spread_in_decades": 0.7}, {"celsius": 600, "log10_per_second": {"r²SCAN+rVV10": 8.5, "HSE06-D3(BJ)": 8.2, "rev-vdW-DF2": 8.7, "RPBE": 8.9}, "spread_in_decades": 0.5}, {"celsius": 800, "log10_per_second": {"r²SCAN+rVV10": 9.3, "HSE06-D3(BJ)": 9.0, "rev-vdW-DF2": 9.4, "RPBE": 9.6}, "spread_in_decades": 0.4}, {"celsius": 1000, "log10_per_second": {"r²SCAN+rVV10": 9.8, "HSE06-D3(BJ)": 9.5, "rev-vdW-DF2": 9.9, "RPBE": 10.1}, "spread_in_decades": 0.4}]}, {"of": "Backwards from the path's end over the saddle.", "rates": [{"celsius": 400, "log10_per_second": {"r²SCAN+rVV10": -0.9, "HSE06-D3(BJ)": -0.8, "rev-vdW-DF2": -0.1, "RPBE": -0.2}, "spread_in_decades": 0.8}, {"celsius": 600, "log10_per_second": {"r²SCAN+rVV10": 2.2, "HSE06-D3(BJ)": 2.3, "rev-vdW-DF2": 2.9, "RPBE": 2.8}, "spread_in_decades": 0.7}, {"celsius": 800, "log10_per_second": {"r²SCAN+rVV10": 4.2, "HSE06-D3(BJ)": 4.3, "rev-vdW-DF2": 4.7, "RPBE": 4.7}, "spread_in_decades": 0.5}, {"celsius": 1000, "log10_per_second": {"r²SCAN+rVV10": 5.6, "HSE06-D3(BJ)": 5.6, "rev-vdW-DF2": 6.0, "RPBE": 6.0}, "spread_in_decades": 0.4}]}]}, "notes": ["HSE06-D3(BJ)'s values are less sure, since the program warned of the surface before the step, the saddle, the path's end and the adsorbed complex (dispersion reference change)."], "states": {"about": "All of these are r²SCAN+rVV10's, unless a key names another method. An atom's number is its place in the cell, and a bonded neighbour is any atom within about 1.3 times the sum of the covalent radii, which at a saddle can be a mere contact. Energies count from the surface before the step, with any arriving gas far away. An imaginary wavenumber is from DFT's curvature along a direction that the optimiser's model gave, so its size is a lower limit. Stiff vibrations are the harmonic ones above 1300 cm⁻¹, of the atoms around the reacting bonds alone. Bader's charges are left out where their basins were doubtful, and on a slab with covalent bonds between like atoms, where their signs can mislead. Löwdin's are on another scale, and are too positive by the electrons that their orbitals miss, as their mean shows. Atoms' moments are Hirshfeld's. A slab's gap and edges are those of the whole thin slab at its k-points, surface states and underside included, so they aren't the material's own. Those points omit Γ, so they can overstate even the slab's gap, and serve only to compare states. Where a molecule has no bound empty level, its LUMO is a state of its box. The dipole is the whole cell's, and is positive where its positive end is on top.", "in_order": [{"state": "the surface before the step", "is": "a minimum", "bonded_neighbours_Å": {"Si11": "Si12 2.31, Si27 2.39, Si23 2.40", "Si12": "Si11 2.31, Si24 2.32, Si28 2.33"}, "loewdin_charges_e": {"Si11": -0.13, "Si12": 0.22, "mean of all atoms": 0.04}, "moments_muB": {"cell": 1.0, "Si8": 0.55}, "gap_eV": {"r²SCAN+rVV10": 0.59, "HSE06-D3(BJ)": 0.95}, "band_edges_from_the_vacuum_eV": {"r²SCAN+rVV10": {"highest_filled": -5.33, "lowest_empty": -4.73}, "HSE06-D3(BJ)": {"highest_filled": -5.48, "lowest_empty": -4.53}}, "dipole_e_Å": -0.34}, {"state": "the arriving gas", "is": "a molecule of PH₃", "lengths_Å": {"P145–H146": 1.42}, "stiff_vibrations_per_cm": [2395, 2403, 2405], "bonded_neighbours_Å": {"P145": "H146 1.42, H147 1.42, H148 1.42", "H146": "P145 1.42"}, "loewdin_charges_e": {"P145": 0.06, "H146": 0.04, "mean of all atoms": 0.05}, "homo_lumo_gap_eV": {"r²SCAN+rVV10": 6.77, "HSE06-D3(BJ)": 6.92}}, {"state": "the adsorbed complex", "is": "a minimum off the path, the lowest that was found with the gas whole, which may lie at another site", "energy_eV": -1.31, "lengths_Å": {"P145–H146": 1.41, "P145–Si15": 2.29, "P145–Si27": 3.65}, "stiff_vibrations_per_cm": [2377, 2457, 2471], "bonded_neighbours_Å": {"Si15": "P145 2.29, Si31 2.38, Si27 2.38, Si16 2.42", "Si27": "Si43 2.35, Si15 2.38, Si42 2.38, Si11 2.39", "P145": "H148 1.41, H146 1.41, H147 1.41, Si15 2.29", "H146": "P145 1.41"}, "loewdin_charges_e": {"Si15": 0.1, "Si27": 0.04, "P145": 0.47, "H146": 0.08, "mean of all atoms": 0.04}, "moments_muB": {"cell": 1.0, "Si8": 0.55}, "gap_eV": {"r²SCAN+rVV10": 0.57, "HSE06-D3(BJ)": 0.93}, "dipole_e_Å": 0.19, "other_bonds_since_the_reactants": "Si15–P145 formed"}, {"state": "the path's start", "is": "a minimum", "energy_eV": -1.21, "lengths_Å": {"P145–Si12": 2.29, "H146–Si11": 4.07, "P145–H146": 1.41}}, {"state": "the saddle", "is": "a saddle", "energy_eV": -0.55, "lengths_Å": {"P145–Si12": 2.28, "H146–Si11": 2.08, "P145–H146": 1.57}, "angles_deg": {"H146–P145–Si12": 87, "P145–H146–Si11": 115}, "imaginary_wavenumber_per_cm": 901, "stiff_vibrations_per_cm": [1529, 2283, 2449], "bonded_neighbours_Å": {"Si11": "Si27 2.39, Si23 2.39, Si12 2.41", "Si12": "P145 2.28, Si24 2.34, Si28 2.34, Si11 2.41", "P145": "H148 1.41, H147 1.43, H146 1.57, Si12 2.28", "H146": "P145 1.57"}, "loewdin_charges_e": {"Si11": -0.15, "Si12": 0.1, "P145": 0.29, "H146": 0.07, "mean of all atoms": 0.04}, "moments_muB": {"cell": 1.0, "Si8": 0.56}, "gap_eV": {"r²SCAN+rVV10": 0.62, "HSE06-D3(BJ)": 0.99}, "dipole_e_Å": 0.07}, {"state": "the path's end", "is": "a minimum", "energy_eV": -2.43, "lengths_Å": {"P145–Si12": 2.27, "H146–Si11": 1.49, "P145–H146": 3.81}, "stiff_vibrations_per_cm": [2163, 2342, 2363], "bonded_neighbours_Å": {"Si11": "H146 1.49, Si27 2.37, Si23 2.38, Si12 2.41", "Si12": "P145 2.27, Si24 2.35, Si28 2.36, Si11 2.41", "P145": "H148 1.42, H147 1.43, Si12 2.27", "H146": "Si11 1.49"}, "loewdin_charges_e": {"Si11": 0.16, "Si12": 0.14, "P145": 0.0, "H146": -0.04, "mean of all atoms": 0.04}, "moments_muB": {"cell": 1.0, "Si8": 0.56}, "gap_eV": {"r²SCAN+rVV10": 0.59, "HSE06-D3(BJ)": 0.95}, "dipole_e_Å": -0.3}]}, "structures": {"about": "Positions in Å of the reacting groups and the atoms that hold them, with the vacuum along +z. The slab is periodic in its plane, so two bonded atoms may be printed a cell apart. The minima and saddles are r²SCAN+rVV10's.", "the path's start": "Si11 8.26 7.61 15.30; Si12 10.60 7.70 14.76; Si23 7.86 5.77 13.79; Si24 11.39 5.75 13.71; Si27 7.79 9.45 13.83; Si28 11.39 9.70 13.77; P145 11.70 7.70 16.78; H146 11.43 6.63 17.65; H147 13.11 7.69 16.71; H148 11.43 8.82 17.60", "the saddle": "Si11 8.34 7.62 15.14; Si12 10.73 7.70 14.80; Si23 7.84 5.73 13.77; Si24 11.41 5.74 13.73; Si27 7.77 9.51 13.81; Si28 11.41 9.70 13.80; P145 10.75 7.52 17.07; H146 9.22 7.19 16.98; H147 11.88 7.08 17.82; H148 10.62 8.84 17.56", "the path's end": "Si11 8.43 7.63 14.99; Si12 10.84 7.70 15.00; Si23 7.84 5.69 13.75; Si24 11.40 5.79 13.75; Si27 7.79 9.55 13.76; Si28 11.40 9.66 13.80; P145 11.61 7.48 17.12; H146 7.88 7.65 16.38; H147 12.97 7.67 16.74; H148 11.42 8.86 17.44"}, "notes_on_the_results": {"doubts": ["In the adsorbed complex the molecule is bonded to Si15, outside the named site. So a value that counts from or to that complex isn't this site's own."]}, "run_times": ["relaxations with the learned potential PET-MAD and D3(BJ) (144 atoms): 66 s on 8 vCPUs (AMD EPYC).", "r²SCAN+rVV10 relaxation in our DFT code, with the learned potential PET-MAD choosing the steps, 6 runs (144 to 148 atoms): 147 to 308 s each on 16 vCPUs (AMD EPYC).", "r²SCAN+rVV10 single point in our DFT code, with a search for lower electronic states, 9 runs (144 to 148 atoms): 109 to 214 s each on 16 vCPUs (AMD EPYC).", "search for the step's paths with the learned potential PET-MAD and D3(BJ), 2 runs (148 to 161 atoms): 1,909 to 2,653 s each on 16 vCPUs (AMD EPYC, Intel Xeon).", "r²SCAN+rVV10 relaxation of a molecule in our DFT code, with the learned potential PET-MAD choosing the steps, 2 runs (4 atoms): 12 to 22 s each on 8 vCPUs (AMD EPYC).", "r²SCAN+rVV10 single point of a molecule in our DFT code, with a search for lower electronic states (4 atoms): 16 s on 8 vCPUs (AMD EPYC).", "r²SCAN+rVV10 search for saddles and their ends in our DFT code, with the learned potential PET-MAD choosing the steps (148 atoms): 2,564 s on 16 vCPUs (AMD EPYC).", "rev-vdW-DF2 single point of a molecule in our DFT code, with a search for lower electronic states (4 atoms): 9 s on 8 vCPUs (AMD EPYC).", "RPBE single point of a molecule in our DFT code, with a search for lower electronic states (4 atoms): 6 s on 8 vCPUs (AMD EPYC).", "HSE06-D3(BJ) single point of a molecule in our DFT code, with a search for lower electronic states (4 atoms): 10 s on 8 vCPUs (AMD EPYC).", "rev-vdW-DF2 single point in our DFT code, with a search for lower electronic states (144 atoms): 82 s on 16 vCPUs (AMD EPYC).", "RPBE single point in our DFT code, with a search for lower electronic states (144 atoms): 92 s on 16 vCPUs (AMD EPYC).", "HSE06-D3(BJ) single point in our DFT code, with a search for lower electronic states (144 atoms): 18 s on one H200.", "rev-vdW-DF2 single points on 3 structures in our DFT code, with a search for lower electronic states (148 atoms): 273 s on 16 vCPUs (AMD EPYC).", "RPBE single points on 3 structures in our DFT code, with a search for lower electronic states (148 atoms): 188 s on 16 vCPUs (AMD EPYC).", "HSE06-D3(BJ) single points on 3 structures in our DFT code, with a search for lower electronic states (148 atoms): 56 s on one H200.", "r²SCAN+rVV10 force constants by finite differences in our DFT code, 4 runs (144 to 148 atoms): 914 to 1,478 s each on 16 vCPUs (AMD EPYC).", "r²SCAN+rVV10 force constants by finite differences in our DFT code (4 atoms): 36 s on 8 vCPUs (AMD EPYC)."]}